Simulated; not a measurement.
{"formula": "BaAg2Hg2O4", "space_group": "P4/nbm", "property": "Seebeck coefficient against doping and temperature", "of": {"carriers": "holes"}, "method": {"name": "Boltzmann equation at a constant relaxation time, on r²SCAN's bands with spin–orbit coupling", "program": "The DFT code and BoltzTraP2 26.3.1", "known_error": "In our only tests with gaps over 1 eV in r²SCAN, on three oxides and TiCoSb, whose gaps reach 2.2 eV, it fell short of all 14 measured coefficients, typically by a third."}, "notes": ["BoltzTraP2 interpolated the bands from 78 k-points that symmetry leaves distinct, and misses further points near the edges by about 1 meV.", "Each mass is that of one parabolic band with as many holes and the same conductivity or Seebeck coefficient.", "The values without an axis are for grains of all orientations side by side.", "While one sign of carrier conducts, the coefficient depends on how the relaxation time changes with energy, and not on its length. The second set of values has scattering in proportion to the density of states, which in doped crystals missed measurements by more, nearly always falling short, and sometimes had the wrong sign.", "The highest power factor is sought among the dopings of 10¹⁷ to 10²¹ per cm³ that give the coefficient the carriers' own sign, and leave the Fermi level within 0.5 eV of the gap.", "Doping only moves the Fermi level in the static crystal's bands, which is crude at 10²¹ per cm³. Phonon drag and polarons are left out, and whether the crystal can be so doped or so heated isn't calculated.", "The remaining notes are on the crystal's structure and ground state.", "r²SCAN puts Cu's and Ag's filled d levels too high, so such a compound's gap is typically 0.8 to 1.5 eV too narrow, and can close."], "caution": "Some of these results are doubtful; see the notes after them.", "values": {"net_doping_per_cm3": [1e+18, 1e+19, 1e+20, 1e+21], "seebeck_coefficient_microvolt_per_K": {"300 K": [562, 365, 180, 58], "600 K": [660, 462, 269, 108], "900 K": [718, 521, 326, 149]}, "seebeck_coefficient_with_scattering_by_density_of_states_microvolt_per_K": {"300 K": [506, 310, 131, 25], "600 K": [598, 400, 208, 52], "900 K": [628, 453, 257, 81]}, "seebeck_coefficient_by_axis_microvolt_per_K": {"a": {"300 K": [572, 375, 190, 70], "600 K": [680, 483, 290, 129], "900 K": [742, 546, 350, 172]}, "c": {"300 K": [555, 358, 172, 44], "600 K": [641, 443, 249, 80], "900 K": [689, 492, 296, 114]}}, "conductivity_over_relaxation_time_1e18_per_ohm_m_s": {"300 K": [0.018, 0.18, 1.7, 14], "600 K": [0.016, 0.16, 1.5, 13], "900 K": [0.014, 0.14, 1.3, 12]}, "conductivity_over_relaxation_time_by_axis_1e18_per_ohm_m_s": {"a": {"300 K": [0.011, 0.11, 1.1, 12], "600 K": [0.011, 0.11, 1.1, 11], "900 K": [0.011, 0.11, 1.1, 11]}, "c": {"300 K": [0.03, 0.3, 2.8, 19], "600 K": [0.024, 0.24, 2.3, 17], "900 K": [0.019, 0.19, 1.8, 14]}}, "undoped_seebeck_coefficient_microvolt_per_K": {"900 K": -563}, "undoped_seebeck_coefficient_with_scattering_by_density_of_states_microvolt_per_K": {"900 K": -786}, "undoped_seebeck_coefficient_by_axis_microvolt_per_K": {"a": {"900 K": -603}, "c": {"900 K": -494}}, "undoped_conductivity_over_relaxation_time_1e18_per_ohm_m_s": {"900 K": 0.0011}, "undoped_conductivity_over_relaxation_time_by_axis_1e18_per_ohm_m_s": {"a": {"900 K": 0.0011}, "c": {"900 K": 0.0013}}, "undoped_carriers_of_each_sign_per_cm3": {"900 K": 1.3e+16}, "fermi_level_below_the_valence_band_top_eV": {"300 K": [-0.1, -0.04, 0.03, 0.18], "600 K": [-0.27, -0.15, -0.02, 0.16], "900 K": [-0.46, -0.28, -0.1, 0.13]}, "conductivity_mass_in_electron_masses": {"300 K": [1.6, 1.6, 1.7, 2.0], "600 K": [1.8, 1.8, 1.8, 2.1], "900 K": [2.1, 2.1, 2.1, 2.4]}, "seebeck_mass_in_electron_masses": {"300 K": [1.7, 1.7, 1.7, 2.0], "600 K": [1.8, 1.8, 1.8, 2.0], "900 K": [1.9, 1.9, 1.9, 2.0]}, "highest_power_factor_over_relaxation_time_1e10_W_per_m_K2_s": {"300 K": 5.8, "600 K": 16, "900 K": 26}, "doping_at_that_power_factor_per_cm3": {"300 K": 2e+20, "600 K": 6e+20, "900 K": 9e+20}, "seebeck_coefficient_at_that_power_factor_microvolt_per_K": {"300 K": 128, "600 K": 140, "900 K": 154}, "gap_of_these_bands_eV": 1.39}, "structure": {"origin_choice": 2, "cell": {"a": 6.821, "c": 7.091}, "sites": [["Ag", "4e", 0, 0, 0], ["Ba", "2b", 0.25, 0.25, 0.5], ["Hg", "4h", 0.75, 0.25, 0.2795], ["O", "8m", 0.0419, 0.9581, 0.2887]], "relaxed_in": "r²SCAN", "starting_structure": "a measured one from the Crystallography Open Database"}, "ground_state": {"method": "r²SCAN", "program": "dft", "energy_above_hull_meV_per_atom": 0, "magnetic_order": "none"}, "notes_on_the_results": {"notes": ["The bands have a gap of 1.39 eV, against a gap of 1.47 eV without spin–orbit coupling.", "Within 0.3 eV of their top, the valence bands have maxima at Z (one valley). Valleys with a barrier of under 15 meV between them count as one.", "At 900 K and light doping, the undoped crystal's own electrons and holes shrink the second set's values, which then hang on the gap.", "The undoped values hang on the gap, and the coefficient above all on the assumption that electrons and holes have the same relaxation time. At 900 K they hold only for a perfect crystal, since a real one's defects can outnumber so few carriers. At 300 and 600 K the gap is too wide for the sums to give them."]}, "run_times": {"this_property": ["r²SCAN+SOC single point with band energies, 3 runs (18 atoms, 36 k-points): from 13 s (bands at 24 k-points) to 38 s (bands at 71 k-points) on 16 vCPUs (AMD EPYC), summing to 68 s.", "BoltzTraP2, band interpolation and Boltzmann transport (18 atoms, 11 bands, 78 irreducible k-points): 3 s on 4 vCPUs (AMD EPYC).", "BoltzTraP2, band interpolation and search for valleys (18 atoms, 11 bands, 78 irreducible k-points): 2 s on 4 vCPUs (AMD EPYC).", "Together these used 18 vCPU-minutes."]}}